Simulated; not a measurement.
{"formula": "FeSe2", "space_group": "Pa-3", "property": "vacancy", "of": {"defect": "Fe vacancy", "charge": 0}, "method": {"name": "r²SCAN supercell, relaxed in a fixed cell", "program": "dft", "known_error": "In 25 pure metals the vacancy's energy was 0.3 eV from the measured one on average and up to 1.1 eV off, and five vacancies other than O's in compounds with a gap were 0.2 to 1.1 eV too low; no alloy or metallic compound was checked, and of magnetic compounds only two oxides, whose O vacancies were 0.3 and 0.9 eV too high."}, "notes": ["It is in a supercell of 72 atoms that repeats every 10.0 Å.", "In the compound the chemical potential of Fe is at most its element's, and wherever it is lower, the vacancy costs less by as much.", "Only the neutral defect was calculated, though in a crystal with a gap a charged one may cost less.", "The remaining notes are on the crystal's structure and ground state.", "A real form can lie above another if it is made at high pressure or temperature. DFT can also misrank two forms, as r²SCAN puts rutile above anatase, and hcp Co above bcc."], "caution": "The crystal's structure or ground state is in some doubt; see the notes after the results.", "structure": {"cell": {"a": 5.771}, "sites": [["Fe", "4a", 0, 0, 0], ["Se", "8c", 0.3775, 0.3775, 0.3775]], "relaxed_in": "r²SCAN", "starting_structure": "a calculated one from the Materials Project"}, "values": {"formation_energy_with_its_atom_put_in_its_element_eV": 1.76, "the_same_with_no_atom_moved_eV": 2.03, "element_as": "ferromagnetic bcc Fe (space group Im-3m)", "change_of_net_moment_muB": 2.0}, "ground_state": {"method": "r²SCAN", "program": "dft", "energy_above_hull_meV_per_atom": 52, "magnetic_order": "none"}, "notes_on_the_results": {"notes": ["Relaxing moves the nearest atoms: 6 Se by 0.04 Å outwards.", "The crystal's gap in r²SCAN is 0.46 eV, and the vacancy leaves 4.0 electrons in it, about 0.3 eV above the valence band. Further filled levels lie up to about 0.1 eV above the valence band.", "A learned potential (PET-OMat) gave DFT its first guess, and found no other low minimum by pushing the atoms around this vacancy. Four further starting structures for DFT had a new bond between two of the vacancy's anions, or one anion moved into the empty site. One of the first kind gave the lowest form, though those anions moved apart again. Also relaxed: the same site from its first guess, 0.13 eV higher (its largest move is Se's 0.08 Å and its highest filled level lies about 0.3 eV above the valence band); the same site from a starting structure with an anion in the empty site, 2.70 eV higher (its largest move is Se's 2.01 Å, its shortest new contact is Se–Se at 2.52 Å and its highest filled level lies about 0.6 eV above the valence band).", "The remaining notes are on the crystal's structure and ground state.", "Another structure of this formula, a measured one (COD 9017436) in space group Pnnm, lies 31 meV per atom below the crystal.", "In r²SCAN, a gap as narrow as this crystal's is often half the real one, or less."]}, "run_times": {"this_property": ["The learned potential PET-OMat, relaxations of a supercell with a vacancy (71 atoms, 1 defect position): 32 s on 16 vCPUs (AMD EPYC).", "r²SCAN relaxation in a fixed cell, 11 runs (12 k-points): from 39 s (71 atoms, 4 steps) to 42 min (71 atoms, spin-polarised, 13 steps) on 16 vCPUs, summing to 72 min.", "r²SCAN single point, 21 runs (71 atoms, spin-polarised): from 91 s (12 k-points) to 13 min (45 k-points) on 16 vCPUs (Intel Xeon), summing to 87 min.", "r²SCAN single point, 2 runs (12 atoms): 21 s (72 k-points) and 46 s (270 k-points) on 4 vCPUs (Intel Xeon).", "Together these used 43 vCPU-hours.", "Its runs, timed or not, include those on the perfect crystal, but not any shared ones behind its element's energy."]}}